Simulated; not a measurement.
{"formula": "C8H14ClGaN6S2", "space_group": "P-1", "property": "point defect", "of": {"defect": "F on Cl's site"}, "method": {"name": "HSE06 supercell at one k-point, with the atoms held where r²SCAN+rVV10 left them after a search in PBEsol, and corrected for its size", "program": "VASP 6.6.1, with our DFT code for the band gap and the permittivities, and pydefect 0.10.1 for the correction"}, "notes": ["Charges from +2 to −2 were calculated, in a supercell of 192 atoms whose images lie 13.2 Å apart. There, at one mean-value k-point, away from Γ, VASP relaxed 15 defect structures with PBEsol, and then, with r²SCAN+rVV10, the best at each charge that the defect held. A relaxation stops, often at its first step in the second functional, once it is predicted to gain under 4 meV more in the first or 8 meV in the second, and that gain is counted. One that runs out of steps may have up to 50 meV left. The size correction (after Kumagai and Oba) uses a static permittivity of 3.3 to 5.5 by axis.", "VASP then ran HSE06 on one of the defect's structures and on the perfect cell, with the atoms held. Those are the states that were stable in r²SCAN or might become so, and the hybrid hasn't tested any other charge. The valence-band top is the perfect cell's highest level, moved by r²SCAN's step from its k-point to the true top, and the gap of 2.3 eV is HSE06's by our DFT code.", "An electron that might trap itself beside it wasn't sought. Only the nearest neighbours are listed, so longer bonds may be left out."], "caution": "The crystal's structure or ground state is in some doubt; see the notes after the results.", "values": {"host_band_gap_eV": 2.27, "stable_charges": [0], "transition_levels": []}, "structure": {"cell": {"a": 7.432, "b": 8.3, "c": 12.78, "alpha": 71.93, "beta": 87.4, "gamma": 63.33}, "sites": [["Ga", "2i", 0.0586, 0.1718, 0.1995], ["C", "2i", 0.0292, 0.8267, 0.2345], ["C", "2i", 0.0585, 0.3017, 0.7665], ["C", "2i", 0.2068, 0.7694, 0.3089], ["C", "2i", 0.2396, 0.7585, 0.9803], ["C", "2i", 0.237, 0.1644, 0.5373], ["C", "2i", 0.3285, 0.5693, 0.3809], ["C", "2i", 0.4687, 0.0165, 0.3213], ["C", "2i", 0.4913, 0.7768, 0.0878], ["N", "2i", 0.0433, 1.0002, 0.8347], ["N", "2i", 0.1962, 0.9326, 0.913], ["N", "2i", 0.2557, 0.9044, 0.3017], ["N", "2i", 0.3672, 0.9997, 0.6288], ["N", "2i", 0.3829, 0.6809, 0.0655], ["N", "2i", 0.4246, 0.8716, 0.357], ["H", "2i", 0.0151, 0.561, 0.2983], ["H", "2i", 0.0483, 0.325, 0.8468], ["H", "2i", 0.123, 0.1344, 0.509], ["H", "2i", 0.1629, 0.2917, 0.5626], ["H", "2i", 0.2199, 0.2324, 0.7572], ["H", "2i", 0.2653, 0.5416, 0.4598], ["H", "2i", 0.3238, 0.1934, 0.4693], ["H", "2i", 0.3288, 0.8921, 0.6574], ["H", "2i", 0.3307, 0.4693, 0.3414], ["H", "2i", 0.3847, 0.9179, 0.0907], ["H", "2i", 0.4176, 0.3101, 0.8326], ["H", "2i", 0.4258, 0.5439, 0.1117], ["H", "2i", 0.41, 0.2062, 0.9762], ["H", "2i", 0.4825, 0.543, 0.399], ["S", "2i", 0.1228, 0.6208, 0.97], ["S", "2i", 0.3332, 0.229, 0.2114], ["Cl", "2i", 0.1532, 0.7201, 0.6782]], "relaxed_in": "r²SCAN+rVV10", "starting_structure": "a measured one from the Crystallography Open Database"}, "ground_state": {"method": "r²SCAN+rVV10", "program": "our DFT code", "energy_above_hull_meV_per_atom": 221, "magnetic_order": "none"}, "notes_on_the_results": {"notes": ["The defect is neutral at every Fermi level, with no level found in the gap. No positive state was found to be stable in the gap. No negative state was found to be stable in the gap.", "Counting from the valence-band top, the study from r²SCAN+rVV10's energies, in the same gap, has no level in the gap.", "At a charge of 0, it has 1 Ga at 1.84 Å and 1 H at 1.89 Å, where Cl had 1 Ga at 2.26 Å and 1 H at 2.28 Å, and lies 0.5 Å off the site.", "The remaining notes are on the crystal's structure and ground state.", "Its volume ends 5% smaller than in the measured structure from which it began. The calculation leaves out thermal and zero-point expansion.", "In our tests on crystals of molecules, so narrow a gap in r²SCAN+rVV10 was typically 25 to 40% narrower than HSE06's, which may itself be too narrow."], "on_the_method": {"known_error": "This sort of defect wasn't checked systematically, but donors' levels deeper than 0.1 eV were 0.3 eV from measured ones on average, and anion vacancies' 0.5 eV."}}, "run_times": {"this_property": ["Our DFT code, r²SCAN single point, 2 runs (64 atoms): 10 s (18 k-points) and 33 s (75 k-points) on 16 vCPUs (Intel Xeon).", "Our DFT code, r²SCAN single point with band energies, 3 runs (64 atoms): from 30 s (18 k-points, bands at 38 k-points) to 63 s (18 k-points, bands at 95 k-points) on 16 vCPUs (Intel Xeon), summing to 2.2 min.", "Our DFT code, HSE06 single point with band energies (64 atoms, 18 k-points, bands at 2 k-points): 6.1 min on 32 vCPUs (Intel Xeon).", "Our DFT code, r²SCAN DFPT Γ-point phonons, permittivity and Born charges with their ground state (64 atoms, 24 k-points, further k-points of its own for the field's response): 3.7 min on 16 vCPUs (AMD EPYC).", "pydefect, finite-size charge corrections, 12 runs: 2 to 3 s each on 4 vCPUs (AMD EPYC), summing to 28 s.", "Its runs, timed or not, include those on the perfect crystal, and the semilocal search for the defect's structures."]}}